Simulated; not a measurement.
{"formula": "CaPt2Ge3", "space_group": "C2/m", "property": "orbital make-up of the electronic states", "method": {"name": "r²SCAN, with Löwdin's projections of the states", "program": "our DFT code", "known_error": "In our tests on 61 crystals, our DFT code and VASP agreed within 0.05 eV on a centre and 1 point on a share nine times in ten, but another choice of orbitals often changes a share by 10 to 60% of itself, and typically moves a centre by 0.1 eV, or by 0.3 for an early metal's d and 0.7 for a metal's p."}, "notes": ["Our DFT code projects the states on free atoms' orbitals, made orthogonal by Löwdin's method, and our own script averages over energy, so counts and shares are approximate.", "A shell's centre is the mean energy of the middle 80% of its filled states, over all its element's atoms, and its marks are the means around their 10% and 90% points. Its count includes its share of the bonds, so a formally empty shell has one too.", "Energies are from the Fermi level, and states are counted down to −12 eV, or −17 for Ge 4s and Ge 4p. A shell may have gaps between its marks, so its centre is a mean and needn't be a level. Weight in a distant band can pull a mark far out, and the centre too.", "Densities of states are of both spins, and are converged to about 5%, except beside narrow peaks and in dips. Those at the Fermi level are averaged over about 0.1 eV, so beside a steep edge they take in its tail.", "The rest of the states lies in shells that aren't named, such as most elements' outer s, or in no orbital, as between the atoms. Most metals' empty p shells aren't projected on, so their neighbours' counts and shares take in part of that weight.", "The empty d shell of Ca is projected on for the shares, and not for the counts.", "The d shell of Ca is wide enough to take in part of the neighbours' states, so its weight at the Fermi level can be too high.", "These states are calculated without spin–orbit coupling, which would split Pt 5d."], "values": {"filled_shells": {"Pt 5d": {"electrons_per_atom": 9.0, "centre_eV": -3.98, "lower_mark_eV": -6.2, "upper_mark_eV": -2.0}, "Ge 4s": {"electrons_per_atom": 1.5, "centre_eV": -8.83, "lower_mark_eV": -11.8, "upper_mark_eV": -2.0}, "Ge 4p": {"electrons_per_atom": 2.8, "centre_eV": -4.02, "lower_mark_eV": -8.3, "upper_mark_eV": -0.8}}, "states_at_the_fermi_level_per_eV_per_atom": 0.32, "mean_states_per_eV_per_atom_in_ranges_from_the_fermi_level": {"−1.5 to 0 eV": 0.4, "−0.3 to 0 eV": 0.33, "0 to 0.3 eV": 0.29, "0 to 1.5 eV": 0.33}, "shares_at_the_fermi_level_percent": {"Ge 4p": 45, "Pt 5d": 24, "Ca 3d": 12, "Ge 4s": 10, "the rest": 9}, "states_at_the_fermi_level_per_eV_per_atom_of_its_element": {"Ca 3d": 0.23, "Pt 5d": 0.23, "Ge 4s": 0.063, "Ge 4p": 0.29}}, "structure": {"cell": {"a": 16.479, "b": 4.186, "c": 10.157, "beta": 106.33}, "sites": [["Ca", "2a", 0, 0, 0], ["Ca", "4i", 0.1565, 0, 0.7039], ["Pt", "4i", 0.1988, 0, 0.1117], ["Pt", "4i", 0.3545, 0, 0.5631], ["Pt", "4i", 0.4855, 0, 0.2221], ["Ge", "2d", 0, 0.5, 0.5], ["Ge", "4i", 0.0398, 0, 0.3626], ["Ge", "4i", 0.2213, 0, 0.375], ["Ge", "4i", 0.3419, 0, 0.0638], ["Ge", "4i", 0.3712, 0, 0.8237]], "relaxed_in": "r²SCAN", "starting_structure": "a calculated one from the Alexandria database"}, "ground_state": {"method": "r²SCAN", "program": "our DFT code", "energy_above_hull_meV_per_atom": 111, "magnetic_order": "none"}, "notes_on_the_results": {"notes": ["Within 1.5 eV of the Fermi level the density of states, per eV and atom and averaged over about 0.1 eV, is highest (0.50) at −1.25 eV. Within 1.5 eV of the Fermi level it is lowest (0.21) at +0.50 eV."]}, "run_times": {"this_property": ["Our DFT code, r²SCAN single point with density of states, 2 runs (18 atoms, 324 k-points, 1,792-point k-mesh for the density of states): 80 to 91 s each on 16 vCPUs (AMD EPYC).", "Of these, the runs added for the analysis of the shells (methods run: r²SCAN) used 21 vCPU-minutes.", "Of these, the runs added for the analysis of the Fermi level (methods run: r²SCAN) used 24 vCPU-minutes.", "A calculation may also rest on runs that weren't added for it."]}}